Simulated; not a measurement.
{"formula": "Rb2SnBr6", "space_group": "Fm-3m", "property": "band gap under pressure", "method": {"name": "r²SCAN+rVV10, from cells of slightly less and more volume with the shape and atoms relaxed, at 0 K", "program": "dft", "known_error": "In our tests of r²SCAN on nine mostly stiff crystals without moments, the gap's dE/d ln V was on average 1.0 eV from the measured one and its dE/dP 7 meV per GPa, though a soft crystal's error per GPa can be many times that."}, "notes": ["The slopes leave out spin–orbit coupling, which can change them.", "The remaining notes are on the crystal's structure and ground state.", "The gap of a halide in r²SCAN+rVV10 is typically 25 to 35% too narrow, by our tests."], "structure": {"cell": {"a": 10.588}, "sites": [["Rb", "8c", 0.25, 0.25, 0.25], ["Sn", "4a", 0, 0, 0], ["Br", "24e", 0.2468, 0, 0]], "relaxed_in": "r²SCAN+rVV10", "starting_structure": "a calculated one from the Materials Project"}, "values": {"gap_slope_with_pressure_meV_per_GPa": -128, "gap_slope_with_log_volume_eV": 2.18, "least_direct_gap_slope_with_log_volume_eV": 2.18, "hydrostatic_bulk_modulus_GPa": 17.0}, "measured": ["The measured bulk modulus is 13.3 GPa, at room temperature, from the elastic constants (quoted by Krache et al., Acta Physica Polonica A, 2023).", "Crystals usually soften as they warm, so a modulus that is measured at room temperature tends to lie below the true one at 0 K."], "ground_state": {"method": "r²SCAN+rVV10", "program": "dft", "energy_above_hull_meV_per_atom": 0, "band_gap_eV": 1.55, "band_gap_with_spin_orbit_eV": 1.46, "magnetic_order": "none"}, "notes_on_the_results": {"notes": ["With 2% less and more volume (steps of 0.02 in ln V), and the shape and atoms relaxed, the pressure changes by +0.36 and −0.32 GPa, which is a bulk modulus of 17.0 GPa.", "The r²SCAN+rVV10 gap changes by −44 meV when squeezed and by +43 meV when stretched, so dE/d ln V is 2.18 eV and dE/dP is −128.0 meV per GPa.", "The gap stays direct, so the least direct gap has nearly the same slope."]}, "run_times": {"this_property": ["r²SCAN+rVV10 relaxation in a fixed cell, 3 runs (9 atoms, 5×5×5 k-mesh): from 14 s (2 steps) to 17 s (3 steps) on 4 vCPUs (AMD EPYC), summing to 47 s.", "r²SCAN+rVV10 single point with band energies, 3 runs (9 atoms, 3×3×3 k-mesh, bands at 8 k-points): 6 s each on 4 vCPUs (AMD EPYC), summing to 18 s.", "Together these used 4.3 vCPU-minutes."]}}